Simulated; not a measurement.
{"formula": "BiCu2O4", "space_group": "I4_1/a", "property": "phonon spectrum", "method": {"name": "harmonic phonons by finite displacements in r²SCAN", "program": "The DFT code for the forces and phonopy 4.13 for the interpolation, with our own scripts for the force constants and sums", "known_error": "In our tests of r²SCAN on magnetic insulators, mostly with a U, the highest optical frequency at Γ, without any longitudinal shift, was typically 1% from the measured one and at worst 35% (17 crystals), and the entropy, which lacks the spins' part, up to 22% too low (4)."}, "notes": ["The force constants are from frozen waves at 6 distinct wavevectors, on a superlattice that is at least 11 Å across.", "Its magnetic state has less symmetry than its space group, as has any distortion that comes with it, which can split modes, and where it makes two kinds of one named point, the softer is listed.", "The sums over the modes are given whether or not the crystal survives to each temperature, and leave out anharmonicity, thermal expansion and the spins' part.", "An instability between the calculated wavevectors could be missed, as could a weak one to a uniform strain.", "The Debye temperature is that of a Debye spectrum with the same mean frequency, and can lie far from the usual one, which rests on the sound waves.", "The dispersion's lines are in the reciprocal axes of the conventional cell, and run from Γ up to the wave that doubles the primitive cell. A point with * is interpolated, which is least sure for the lowest branches, and can make a real mode imaginary. The moments make some equivalent directions unlike. Each line is only one of those, and its indices don't say which. Without the LO–TO splitting, its longitudinal modes may be too low at ζ = 0, and any interpolated point is less sure.", "Wavevectors q are in the reciprocal axes of the conventional cell.", "The vibrations are calculated without spin–orbit coupling, which can shift them with such heavy atoms.", "The remaining notes are on the crystal's structure and ground state.", "r²SCAN can choose the wrong magnetic order, or give one to a crystal that really has none."], "caution": "Some of these results are doubtful; see the notes after them.", "values": {"has_imaginary_modes": false, "highest_frequency_cm-1": 635, "optical_frequencies_at_gamma_cm-1": [91, 100, 103, 112, 114, 115, 158, 164, 171, 185, 188, 188, 228, 243, 246, 250, 253, 296, 307, 309, 333, 347, 371, 373, 396, 414, 453, 472, 477, 480, 490, 493, 513, 535, 567, 573, 587, 602, 635], "frequencies_at_zone_boundary_cm-1": {"q = (1/2, 1/2, 0)": [57, 57, 87, 87, 96, 96, 120, 120, 127, 127, 153, 153, 165, 165, 188, 188, 235, 235, 276, 276, 297, 297, 328, 328, 366, 366, 376, 376, 437, 437, 456, 456, 491, 491, 521, 521, 560, 560, 581, 581, 620, 620], "q = (1/2, 0, 1/2)": [58, 60, 67, 78, 94, 104, 121, 124, 134, 140, 153, 158, 173, 181, 195, 204, 225, 226, 268, 271, 276, 309, 325, 341, 354, 367, 391, 400, 430, 437, 457, 460, 475, 502, 507, 534, 555, 569, 580, 582, 606, 627], "q = (0, 0, 1)": [60, 64, 71, 79, 94, 96, 113, 118, 155, 157, 160, 166, 173, 180, 188, 199, 207, 222, 272, 274, 276, 294, 301, 331, 343, 363, 387, 418, 439, 444, 453, 456, 465, 502, 516, 557, 558, 570, 572, 580, 608, 610]}, "dispersion_cm-1": {"(ζ, 0, 0)": {"ζ = 0": [0, 0, 0, 90, 100, 103, 112, 114, 115, 158, 164, 171, 185, 188, 188, 228, 243, 246, 250, 253, 296, 307, 309, 333, 347, 371, 373, 396, 414, 453, 472, 477, 480, 490, 493, 513, 535, 567, 573, 587, 602, 635], "ζ = 1/2*": [52, 54, 81, 86, 87, 102, 120, 128, 131, 142, 143, 158, 169, 177, 179, 204, 226, 254, 263, 276, 277, 305, 336, 342, 355, 365, 379, 397, 435, 443, 448, 457, 484, 499, 507, 533, 542, 568, 582, 596, 609, 621], "ζ = 1": [60, 64, 71, 79, 94, 96, 113, 118, 155, 157, 160, 166, 173, 180, 188, 199, 207, 222, 272, 274, 276, 294, 301, 331, 343, 363, 387, 418, 439, 444, 453, 456, 465, 502, 516, 557, 558, 570, 572, 580, 608, 610]}, "(ζ, ζ, 0)": {"ζ = 0": [0, 0, 0, 90, 100, 103, 112, 114, 115, 158, 164, 171, 185, 188, 188, 228, 243, 246, 250, 253, 296, 307, 309, 333, 347, 371, 373, 396, 414, 453, 472, 477, 480, 490, 493, 513, 535, 567, 573, 587, 602, 635], "ζ = 1/4*": [48, 54, 75, 89, 90, 96, 118, 124, 127, 132, 148, 160, 176, 186, 187, 211, 246, 246, 258, 277, 293, 304, 304, 350, 359, 361, 378, 382, 444, 444, 453, 468, 487, 493, 501, 532, 538, 562, 581, 593, 607, 629], "ζ = 1/2": [57, 57, 87, 87, 96, 96, 120, 120, 127, 127, 153, 153, 165, 165, 188, 188, 235, 235, 276, 276, 297, 297, 328, 328, 366, 366, 376, 376, 437, 437, 456, 456, 491, 491, 521, 521, 560, 560, 581, 581, 620, 620]}, "(0, 0, ζ)": {"ζ = 0": [0, 0, 0, 90, 100, 103, 112, 114, 115, 158, 164, 171, 185, 188, 188, 228, 243, 246, 250, 253, 296, 307, 309, 333, 347, 371, 373, 396, 414, 453, 472, 477, 480, 490, 493, 513, 535, 567, 573, 587, 602, 635], "ζ = 1/2*": [39, 41, 76, 86, 89, 107, 122, 125, 146, 156, 160, 170, 172, 174, 191, 205, 223, 246, 250, 259, 269, 306, 319, 334, 343, 365, 368, 428, 429, 443, 462, 467, 469, 488, 517, 525, 541, 571, 584, 596, 603, 611], "ζ = 1": [60, 64, 71, 79, 94, 96, 113, 118, 155, 157, 160, 166, 173, 180, 188, 199, 207, 222, 272, 274, 276, 294, 301, 331, 343, 363, 387, 418, 439, 444, 453, 456, 465, 502, 516, 557, 558, 570, 572, 580, 608, 610]}}, "density_of_states": {"bin_width_cm-1": 40, "percent_of_modes": [0, 6, 10, 10, 10, 5, 7, 5, 6, 5, 5, 7, 6, 4, 7, 5]}, "mean_frequency_cm-1": 312, "mean_frequency_by_element_cm-1": {"Bi": 92, "Cu": 245, "O": 400}, "debye_temperature_of_the_mean_frequency_K": 598, "widest_gap_cm-1": 0, "zero_point_energy_meV_per_atom": 58.0, "vibrational_free_energy_meV_per_atom": {"50 K": 58, "100 K": 56, "200 K": 44, "298 K": 25, "600 K": -72, "1000 K": -258}, "vibrational_entropy_J_per_K_mol_atoms": {"50 K": 2.0, "100 K": 6.4, "200 K": 15.3, "298 K": 22.6, "600 K": 38.1, "1000 K": 50.4}, "isochoric_heat_capacity_J_per_K_mol_atoms": {"50 K": 4.0, "100 K": 9.2, "200 K": 16.5, "298 K": 20.1, "600 K": 23.5, "1000 K": 24.4}, "isochoric_specific_heat_at_298_K_J_per_g_K": 0.352, "mean_on_site_force_constant_N_per_m": {"Bi": 122, "Cu": 302, "O": 171}, "rms_displacement_along_one_axis_at_298_K_Å": {"Bi": 0.081, "Cu": 0.072, "O": 0.088}, "rms_displacement_along_one_axis_at_0_K_Å": {"Bi": 0.032, "Cu": 0.038, "O": 0.058}, "rms_displacement_by_axis_at_298_K_Å": {"Bi": {"c": 0.081, "perpendicular to c": 0.081}, "Cu": {"c": 0.062, "perpendicular to c": 0.077}, "O": {"c": 0.073, "perpendicular to c": 0.095}}}, "structure": {"origin_choice": 2, "cell": {"a": 5.781, "c": 9.705}, "sites": [["Bi", "4a", 0, 0.25, 0.125], ["Cu", "8d", 0, 0, 0.5], ["O", "16f", 0.1434, 0.0293, 0.3254]], "relaxed_in": "r²SCAN", "starting_structure": "a calculated one, made by putting other elements into a structure from the Materials Project or the Crystallography Open Database and relaxing it with the learned potential PET-OMat"}, "ground_state": {"method": "r²SCAN", "program": "dft", "energy_above_hull_meV_per_atom": 0, "magnetic_order": "antiferromagnetic"}, "notes_on_the_results": {"notes": ["With so small a gap the electrons are smeared by 0.15 eV, as a metal's are, which can put some of them across it.", "The band gap in r²SCAN is too small for Born charges, so the LO–TO splitting is left out near Γ, and the top of each band of modes may be too low. So may the highest frequency, and any gap between the bands may be too wide or not be real.", "The zone's boundary is listed only where a wave doubles the cell. The softest mode there has 97% of its kinetic energy on Bi. Bi moves furthest.", "The spectrum has no gap wider than 6 cm⁻¹.", "The forces are those of its calculated antiferromagnetic order at 0 K.", "The remaining notes are on the crystal's structure and ground state.", "In its magnetic order, a distortion strains the crystal by up to 1.6% and shifts atoms by up to 0.05 Å, which is averaged out in the structure that is given.", "Without a U, the gap in r²SCAN of a compound with moments on an open d shell can be several times too narrow."]}, "run_times": {"this_property": ["r²SCAN single point, 114 runs (spin-polarised): from 22 s (14 atoms, 256 k-points) to 2.6 min (28 atoms, 128 k-points) on 16 vCPUs (AMD EPYC), summing to 2.3 h.", "phonopy, phonon spectrum and thermal properties from given force constants (14 atoms): 3 s on 4 vCPUs (AMD EPYC).", "phonopy, phonon density of states from given force constants (14 atoms): 2 s on 4 vCPUs (AMD EPYC).", "phonopy, phonon dispersion from given force constants (14 atoms): 1 s on 4 vCPUs (AMD EPYC).", "Together these used 37 vCPU-hours."]}}